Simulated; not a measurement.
{"formula": "Pd2Tl", "space_group": "Pnma", "property": "electric field gradients and quadrupole couplings", "method": {"name": "r²SCAN", "program": "our DFT code", "known_error": "In our tests on 74 crystals, 83 quadrupole couplings of various elements lay typically 10% from the measured ones, and within 25% four times in five, though small ones can be far off."}, "notes": ["The gradients are for atoms at rest. Vzz is the tensor's principal value of largest size. A coupling is the size of eQVzz/h, for the isotope's tabulated quadrupole moment Q (Stone, IAEA, INDC(NDS)-0833, 2021). A site's number counts its element's sites in the structure's order.", "Spin–orbit coupling is left out, which can move the gradients at and beside Tl. In our tests it moved some heavy elements' by next to nothing, and Bi's in Bi₂Se₃ by over half.", "We haven't compared a gradient at Tl with measurement, so the known error doesn't cover it."], "caution": "Some of these results are doubtful; see the notes after them.", "values": {"sites": {"Pd1": {"Vzz_1e21_V_per_m2": -4.55, "asymmetry": 0.11, "Vzz_axis": "at 73° to its shortest bond (to Tl)", "isotope": "105Pd", "quadrupole_coupling_size_MHz": 72.6, "highest_NQR_line_MHz": 21.7}, "Pd2": {"Vzz_1e21_V_per_m2": 3.89, "asymmetry": 0.05, "Vzz_axis": "at 67° to its shortest bond (to Tl)", "isotope": "105Pd", "quadrupole_coupling_size_MHz": 62.1, "highest_NQR_line_MHz": 18.6}, "Tl": {"Vzz_1e21_V_per_m2": 16.0, "asymmetry": 0.59}}}, "structure": {"cell": {"a": 5.825, "b": 4.226, "c": 8.464}, "sites": [["Pd", "4c", 0.0807, 0.25, 0.2325], ["Pd", "4c", 0.1481, 0.25, 0.5735], ["Tl", "4c", 0.1738, 0.25, 0.8994]], "relaxed_in": "r²SCAN", "starting_structure": "a calculated one from the Materials Project"}, "ground_state": {"method": "r²SCAN", "program": "our DFT code", "energy_above_hull_meV_per_atom": 21, "magnetic_order": "none"}, "notes_on_the_results": {"notes": ["By Löwdin's projections, Pd1's d orbitals hold 9.41 electrons, and dxy + dx²−y² − (dxz + dyz)/2 − dz² is −0.03, with z along the axis of Vzz; Pd2's d orbitals hold 9.41 electrons, and dxy + dx²−y² − (dxz + dyz)/2 − dz² is +0.01, with z along the axis of Vzz. These counts move charge from anions to cations, so they compare only between sites with like neighbours, and to about 0.03 electron. A positive imbalance makes Vzz more positive, but uneven p orbitals, which aren't counted, often outweigh it.", "The gradient at Pd1 and Pd2 is what is left of large parts that cancel. In our repeats of gradients over 0.3 × 10²¹ V/m² that passed our other checks, our DFT code's and VASP's sizes differed by over a quarter at 3 of 36 sites of Pd and 12 of 55 of Pt.", "At Tl, a coarser mesh of k-points may change the gradient by up to a quarter, or by 0.04 × 10²¹ V/m² where it is small."]}, "run_times": {"this_property": ["Our DFT code, r²SCAN single point with electric field gradients (12 atoms, 880 k-points): 20 s on 16 vCPUs (AMD EPYC).", "Our DFT code, r²SCAN single point with electric field gradients (12 atoms, 420 k-points): 26 s on 4 vCPUs (AMD EPYC).", "Our DFT code, r²SCAN single point (12 atoms, 420 k-points): 44 s on 4 vCPUs (AMD EPYC).", "Together these used 10 vCPU-minutes."]}}